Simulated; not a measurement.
{"formula": "V4FeNi5", "space_group": "P4/mmm", "property": "magnetic moments under pressure", "method": {"name": "r²SCAN, from cells of slightly less and more volume with the shape and atoms relaxed, at 0 K", "program": "dft", "known_error": "In our tests of r²SCAN on three strongly magnetic metals, the net moment's fall with pressure was within 12% of the measured one in two of them, but three times too small in YFe₂, and in 29 crystals whose d ln m/d ln V was 1 or more, another meta-GGA found no magnetic order in half, and typically differed by a factor of two in the rest."}, "notes": ["The remaining notes are on the crystal's structure and ground state.", "r²SCAN puts the magnetic metals Cr, Fe and Co too low in energy beside many of their compounds, so one that has been made can seem unstable, most of all where that element is among its competing phases.", "r²SCAN can give a metal moments that are too large, or that the real one lacks, and can choose the wrong order."], "caution": "The crystal's structure or ground state is in some doubt; see the notes after the results.", "structure": {"cell": {"a": 2.5, "c": 18.395}, "sites": [["V", "2g", 0, 0, 0.1977], ["V", "2g", 0, 0, 0.3992], ["Fe", "1a", 0, 0, 0], ["Ni", "1d", 0.5, 0.5, 0.5], ["Ni", "2h", 0.5, 0.5, 0.0974], ["Ni", "2h", 0.5, 0.5, 0.2985]], "relaxed_in": "r²SCAN", "starting_structure": "a calculated one from the Alexandria database"}, "values": {"log_moment_slope_with_log_volume": 0.69, "hydrostatic_bulk_modulus_GPa": 217}, "ground_state": {"method": "r²SCAN", "program": "dft", "energy_above_hull_meV_per_atom": 41, "magnetic_order": "antiferromagnetic", "kind_of_order_is_decided_in_this_method": false}, "notes_on_the_results": {"notes": ["With 2% less and more volume (steps of 0.02 in ln V), and the shape and atoms relaxed, in the same magnetic order, the pressure changes by +4.53 and −4.15 GPa, which is a bulk modulus of 217 GPa. Each 1% of volume changes a by 0.35% and c by 0.30%.", "The integral of the spin density's size, which is 0.46 μB per atom, changes by −1.40% when squeezed and by +1.38% when stretched, so d ln m/d ln V is 0.69.", "The remaining notes are on the crystal's structure and ground state.", "The magnetic order is undecided, since the lowest states are too close to rank with confidence."]}, "run_times": {"this_property": ["r²SCAN relaxation in a fixed cell, 5 runs (20 atoms, 392 k-points, spin-polarised): from 41 s (2 steps) to 2.5 min (3 steps) on 16 vCPUs, summing to 6.3 min."]}}